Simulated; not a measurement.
{"material": "amorphous Ta₀.₆Zn₀.₄O₁.₆₃N₀.₁₈ on Ge", "family": "amorphous insulators on silicon, germanium and other cubic channels", "design": {"channel": "Ge", "host": "Ta", "guest": "Zn", "share": 0.4, "nitrogen": 0.1}, "what": "one periodic stack of amorphous Ta₀.₆Zn₀.₄O₁.₆₃N₀.₁₈ and Ge(001), with two interfaces", "formula": "Ta28Zn19Ge88N10O90", "method": "A stack is periodic, with two abrupt interfaces on Ge(001), and has no native oxide, interlayer, hydrogen or fixed charge. The insulator has just enough extra anions to take the electrons of the faces' cut bonds. The insulator was melted and quenched between the faces by the learned potential PET-MAD, with every mass set to 25 u, under restraints that keep the channel whole, its back bonds free of anions, the anions apart and the film unpolarised. Then r²SCAN relaxed it for up to about eight steps at one k-point, with the channel's inner planes held, and lined up the two sides by the potentials at their atoms. The insulator's edges are medians over 6 cells of the glass alone, which PET-MAD quenched and r²SCAN relaxed. They are from PBE0 with 1/ε∞ of exact exchange, in one snapshot of PET-MAD's zero-point and 300 K vibrations. The channel's edges are HSE06's at r²SCAN's lattice, with the valence edge raised as spin–orbit coupling raises r²SCAN's. The code is our DFT code, but for the channel's lattice and spin–orbit shift and the glass's ε∞, which are VASP's.", "check_against_measurements": {"summary": "This method failed its check, against internal photoemission from one group on 12 channels and photoemission from seven groups on silicon. Between channels, a change in the insulator's conduction edge over the channel's valence edge was 0.68 eV off (root mean square), where 0.5 was allowed and predicting no change gives 0.70. A change of insulator was 0.69 eV off for electrons, against 0.64, and 0.87 for holes, against 0.92. Without silica, both were about twice as far off as predicting no change. Against internal photoemission, the conduction edges of insulators other than silica lay 0.5 eV too low on silicon, on average, and 0.5 eV too high on germanium. Barriers for holes were 0.7 eV too high on average, and Al₂O₃'s and HfO₂'s on silicon 0.9 to 2.3 eV too high. Nine of the alloy channels weren't compared, SiGe among them. The channel's gap, which the barrier for electrons subtracts, is unchecked, as are the density, the permittivity and the bonds.", "properties": {}}, "caveats": ["The potential feels no long-range field, and it sets where the ions near the interface end up, and so the interface's dipole. Melting eight pairs again in r²SCAN moved their mean barriers by up to 0.7 eV, and the standard errors leave that out.", "A stack has a gap if r²SCAN gives it over 0.3 eV at its one k-point. The others are averaged in, and the mean is unsound if they are the majority.", "By our own rule, a cell is partly crystallised if its cations' strongest Bragg peak is over half a perfect crystal's. Glassy ones have 0.15 to 0.4 of it, and some lie between.", "The hybrid's gaps of these glasses can miss those of real films by about 2 eV either way. Silica's is 9.9 eV against a measured 8.9 (Afanas'ev and Stesmans, 2000)."], "this_stack": {"electron_barrier_ev": 1.4, "hole_barrier_ev": 3.007, "r2scan_gap_at_one_k_point_ev": 0.81}, "mean_of_all_stacks": {"electron_barrier_ev": 1.821, "hole_barrier_ev": 2.585, "percent_with_a_gap": 90.0}, "partly_crystallised": false, "strongest_bragg_peak_of_the_cations": 0.216, "mean_atom_of_the_channel_faces": {"bonds_to_insulator_anions": 2.062, "bonds_to_insulator_cations": 0.0, "bonds_along_the_face": 0.0, "share_with_under_four_bonds": 0.0}, "largest_force_left_ev_angstrom": 0.12, "quench_ps": 15.6, "structure_from_learned_potential": {"lattice_angstrom": [[11.361, 0.0, 0.0], [0.0, 11.361, 0.0], [0.0, 0.0, 32.304]], "sites_fractional": [["Ge", 0.0614, 0.0122, 0.4354], ["Ge", 0.2462, 0.2511, 0.4405], ["Ge", 0.994, 0.4829, 0.4397], ["Ge", 0.2678, 0.7045, 0.444], ["Ge", 0.5209, 0.0184, 0.4417], ["Ge", 0.7804, 0.263, 0.4399], ["Ge", 0.5453, 0.5072, 0.4416], ["Ge", 0.7309, 0.7499, 0.4416], ["Ge", 0.1294, 0.3764, 0.3942], ["Ge", 0.3881, 0.1375, 0.3981], ["Ge", 0.1608, 0.8611, 0.3968], ["Ge", 0.3942, 0.6063, 0.395], ["Ge", 0.6421, 0.3681, 0.3946], ["Ge", 0.8926, 0.1162, 0.3987], ["Ge", 0.6216, 0.8781, 0.395], ["Ge", 0.8839, 0.637, 0.401], ["Ge", 0.0014, 0.2497, 0.3522], ["Ge", 0.264, 0.0056, 0.3532], ["Ge", 0.009, 0.7563, 0.3546], ["Ge", 0.254, 0.4995, 0.3516], ["Ge", 0.5045, 0.2564, 0.3518], ["Ge", 0.7548, 0.0026, 0.3539], ["Ge", 0.5004, 0.7495, 0.3519], ["Ge", 0.7596, 0.5087, 0.3535], ["Ge", 0.125, 0.125, 0.3077], ["Ge", 0.375, 0.375, 0.3077], ["Ge", 0.125, 0.625, 0.3077], ["Ge", 0.375, 0.875, 0.3077], ["Ge", 0.625, 0.125, 0.3077], ["Ge", 0.875, 0.375, 0.3077], ["Ge", 0.625, 0.625, 0.3077], ["Ge", 0.875, 0.875, 0.3077], ["Ge", 0.0, 0.0, 0.2638], ["Ge", 0.25, 0.25, 0.2638], ["Ge", 0.0, 0.5, 0.2638], ["Ge", 0.25, 0.75, 0.2638], ["Ge", 0.5, 0.0, 0.2638], ["Ge", 0.75, 0.25, 0.2638], ["Ge", 0.5, 0.5, 0.2638], ["Ge", 0.75, 0.75, 0.2638], ["Ge", 0.125, 0.375, 0.2198], ["Ge", 0.375, 0.125, 0.2198], ["Ge", 0.125, 0.875, 0.2198], ["Ge", 0.375, 0.625, 0.2198], ["Ge", 0.625, 0.375, 0.2198], ["Ge", 0.875, 0.125, 0.2198], ["Ge", 0.625, 0.875, 0.2198], ["Ge", 0.875, 0.625, 0.2198], ["Ge", 0.0, 0.25, 0.1758], ["Ge", 0.25, 0.0, 0.1758], ["Ge", 0.0, 0.75, 0.1758], ["Ge", 0.25, 0.5, 0.1758], ["Ge", 0.5, 0.25, 0.1758], ["Ge", 0.75, 0.0, 0.1758], ["Ge", 0.5, 0.75, 0.1758], ["Ge", 0.75, 0.5, 0.1758], ["Ge", 0.125, 0.125, 0.1319], ["Ge", 0.375, 0.375, 0.1319], ["Ge", 0.125, 0.625, 0.1319], ["Ge", 0.375, 0.875, 0.1319], ["Ge", 0.625, 0.125, 0.1319], ["Ge", 0.875, 0.375, 0.1319], ["Ge", 0.625, 0.625, 0.1319], ["Ge", 0.875, 0.875, 0.1319], ["Ge", 0.9951, 0.0082, 0.087], ["Ge", 0.2533, 0.2486, 0.086], ["Ge", 0.9994, 0.5022, 0.0901], ["Ge", 0.2523, 0.7499, 0.0921], ["Ge", 0.5069, 0.9967, 0.0859], ["Ge", 0.7463, 0.2567, 0.0869], ["Ge", 0.5057, 0.4954, 0.0866], ["Ge", 0.7449, 0.7562, 0.0853], ["Ge", 0.1262, 0.3833, 0.0461], ["Ge", 0.3864, 0.1248, 0.0428], ["Ge", 0.1349, 0.8812, 0.052], ["Ge", 0.3809, 0.633, 0.0492], ["Ge", 0.6169, 0.3661, 0.0382], ["Ge", 0.8763, 0.1422, 0.0414], ["Ge", 0.6296, 0.8821, 0.0348], ["Ge", 0.8761, 0.6272, 0.0471], ["Ge", 0.9942, 0.2851, 0.9984], ["Ge", 0.2811, 0.967, 0.0059], ["Ge", 0.0174, 0.7517, 0.0114], ["Ge", 0.2246, 0.5454, 0.0084], ["Ge", 0.4844, 0.2314, 0.9837], ["Ge", 0.7302, 0.0519, 0.9933], ["Ge", 0.4793, 0.7528, 0.9964], ["Ge", 0.7767, 0.4845, 0.0021], ["Zn", 0.2479, 0.4171, 0.6901], ["O", 0.6905, 0.4388, 0.8153], ["O", 0.748, 0.568, 0.9559], ["Zn", 0.7135, 0.957, 0.9074], ["Zn", 0.8488, 0.5785, 0.5798], ["Ta", 0.6595, 0.6012, 0.695], ["O", 0.501, 0.3786, 0.9566], ["Zn", 0.4276, 0.3343, 0.5219], ["Ta", 0.4017, 0.2326, 0.7637], ["O", 0.1717, 0.6018, 0.4655], ["O", 0.2717, 0.2113, 0.8084], ["Ta", 0.2004, 0.1634, 0.9292], ["O", 0.904, 0.4009, 0.8739], ["O", 0.4953, 0.5913, 0.7177], ["Zn", 0.1384, 0.8843, 0.7819], ["O", 0.3801, 0.7227, 0.4844], ["Zn", 0.5267, 0.2277, 0.6035], ["O", 0.8925, 0.7859, 0.752], ["Ta", 0.8842, 0.1275, 0.6941], ["O", 0.2453, 0.5454, 0.8251], ["Zn", 0.6753, 0.4029, 0.5211], ["O", 0.9923, 0.5666, 0.6141], ["Ta", 0.9739, 0.5539, 0.6745], ["Ta", 0.4072, 0.9282, 0.6321], ["N", 0.9312, 0.3509, 0.5775], ["Ta", 0.4292, 0.0186, 0.5407], ["Ta", 0.3011, 0.0421, 0.8294], ["O", 0.306, 0.3123, 0.7283], ["O", 0.7465, 0.8853, 0.6086], ["N", 0.5246, 0.473, 0.4989], ["O", 0.8856, 0.3893, 0.9807], ["Zn", 0.5283, 0.4906, 0.8238], ["O", 0.9565, 0.9797, 0.662], ["O", 0.2958, 0.0866, 0.8837], ["O", 0.0843, 0.5485, 0.902], ["Ta", 0.7877, 0.3216, 0.6174], ["O", 0.239, 0.5988, 0.7326], ["O", 0.3491, 0.2105, 0.9534], ["Ta", 0.6865, 0.1224, 0.5253], ["Ta", 0.363, 0.6617, 0.6966], ["O", 0.3153, 0.6798, 0.8911], ["O", 0.3648, 0.8528, 0.979], ["O", 0.7648, 0.2273, 0.7181], ["O", 0.731, 0.8978, 0.8098], ["O", 0.3743, 0.8892, 0.5739], ["O", 0.4779, 0.1412, 0.7162], ["Ta", 0.1279, 0.568, 0.7787], ["N", 0.7825, 0.6292, 0.8634], ["O", 0.1025, 0.4286, 0.6613], ["Ta", 0.9784, 0.9325, 0.9238], ["O", 0.8656, 0.3936, 0.4302], ["O", 0.8478, 0.7269, 0.5566], ["O", 0.757, 0.8304, 0.4868], ["O", 0.6222, 0.6424, 0.4601], ["Zn", 0.0367, 0.3822, 0.9103], ["O", 0.9846, 0.5817, 0.8104], ["Zn", 0.8778, 0.0066, 0.6042], ["Ta", 0.1681, 0.6641, 0.9248], ["N", 0.6277, 0.3218, 0.6432], ["Ta", 0.6283, 0.0527, 0.8132], ["O", 0.1509, 0.2523, 0.6064], ["O", 0.6437, 0.0879, 0.4661], ["Zn", 0.9237, 0.3187, 0.5183], ["O", 0.8802, 0.3719, 0.7847], ["O", 0.6062, 0.6002, 0.6416], ["O", 0.878, 0.8966, 0.8809], ["O", 0.0156, 0.4436, 0.4925], ["N", 0.0862, 0.274, 0.9534], ["O", 0.4043, 0.6083, 0.563], ["Ta", 0.7394, 0.8441, 0.547], ["O", 0.5558, 0.3104, 0.7542], ["O", 0.3305, 0.0456, 0.762], ["N", 0.6686, 0.7666, 0.7095], ["O", 0.2864, 0.5339, 0.9554], ["O", 0.5366, 0.9409, 0.6696], ["O", 0.1928, 0.0323, 0.9675], ["Zn", 0.9574, 0.013, 0.518], ["O", 0.8248, 0.6186, 0.679], ["O", 0.0325, 0.929, 0.4791], ["O", 0.4268, 0.9744, 0.4836], ["O", 0.7093, 0.4713, 0.7299], ["O", 0.0462, 0.0111, 0.5824], ["O", 0.3585, 0.4241, 0.8832], ["Ta", 0.6772, 0.6414, 0.9108], ["O", 0.6037, 0.7374, 0.5447], ["N", 0.8118, 0.0141, 0.5432], ["O", 0.4635, 0.6468, 0.8147], ["O", 0.7159, 0.1818, 0.7986], ["Ta", 0.7416, 0.8685, 0.7496], ["N", 0.1255, 0.6579, 0.9844], ["O", 0.1857, 0.4653, 0.5648], ["O", 0.475, 0.1171, 0.8125], ["O", 0.1395, 0.3978, 0.7902], ["Zn", 0.8051, 0.7852, 0.8453], ["O", 0.5952, 0.9726, 0.5434], ["O", 0.3606, 0.8764, 0.8315], ["O", 0.5566, 0.5421, 0.8862], ["O", 0.0094, 0.1999, 0.7184], ["Ta", 0.4337, 0.4989, 0.9267], ["O", 0.3798, 0.8108, 0.7301], ["Ta", 0.4312, 0.9698, 0.7236], ["Ta", 0.2598, 0.3674, 0.8362], ["Ta", 0.3291, 0.7115, 0.8332], ["Ta", 0.9741, 0.8602, 0.7036], ["O", 0.1556, 0.1285, 0.4532], ["Ta", 0.7211, 0.3362, 0.7651], ["Zn", 0.3305, 0.496, 0.5982], ["O", 0.0339, 0.1834, 0.5221], ["O", 0.0332, 0.7165, 0.6815], ["Zn", 0.5879, 0.245, 0.6916], ["O", 0.6085, 0.1371, 0.9701], ["Zn", 0.0197, 0.3357, 0.7515], ["O", 0.9527, 0.8507, 0.9756], ["O", 0.4133, 0.3692, 0.8076], ["N", 0.8249, 0.9864, 0.7226], ["O", 0.0582, 0.0655, 0.9083], ["O", 0.5093, 0.6452, 0.9549], ["Ta", 0.8539, 0.4929, 0.8329], ["O", 0.2839, 0.3315, 0.4871], ["O", 0.8714, 0.4069, 0.658], ["Zn", 0.677, 0.8454, 0.657], ["O", 0.1488, 0.996, 0.8226], ["O", 0.0238, 0.5116, 0.7316], ["O", 0.4533, 0.076, 0.6041], ["O", 0.8462, 0.1655, 0.637], ["O", 0.3838, 0.7635, 0.6497], ["O", 0.6334, 0.0434, 0.8689], ["O", 0.6987, 0.2191, 0.5734], ["O", 0.8183, 0.0202, 0.948], ["O", 0.5064, 0.1766, 0.5296], ["O", 0.445, 0.3723, 0.5824], ["O", 0.7242, 0.4617, 0.5768], ["O", 0.0946, 0.808, 0.9114], ["O", 0.3273, 0.5339, 0.6572], ["O", 0.1822, 0.7309, 0.7982], ["Zn", 0.184, 0.4718, 0.5037], ["Ta", 0.4896, 0.6458, 0.5185], ["Zn", 0.5692, 0.4649, 0.6101], ["N", 0.7667, 0.2699, 0.497], ["Ta", 0.1309, 0.1385, 0.5649], ["O", 0.1743, 0.2921, 0.8786], ["O", 0.3165, 0.9878, 0.6742], ["O", 0.1001, 0.9214, 0.7287], ["Ta", 0.0699, 0.4074, 0.6013], ["O", 0.2757, 0.098, 0.5426], ["O", 0.6612, 0.7999, 0.9161], ["O", 0.5783, 0.9587, 0.7587]]}, "structure_after_r2scan": {"lattice_angstrom": [[11.361, 0.0, 0.0], [0.0, 11.361, 0.0], [0.0, 0.0, 32.304]], "sites_fractional": [["Ge", 0.0492, 0.0088, 0.4347], ["Ge", 0.2295, 0.248, 0.4381], ["Ge", 0.9775, 0.4776, 0.4373], ["Ge", 0.2475, 0.6984, 0.441], ["Ge", 0.5025, 0.0082, 0.439], ["Ge", 0.7649, 0.257, 0.4372], ["Ge", 0.5281, 0.501, 0.4383], ["Ge", 0.7154, 0.7419, 0.4418], ["Ge", 0.1167, 0.3753, 0.3928], ["Ge", 0.378, 0.1367, 0.3977], ["Ge", 0.1496, 0.8608, 0.396], ["Ge", 0.3815, 0.6051, 0.3938], ["Ge", 0.6314, 0.3651, 0.3928], ["Ge", 0.8824, 0.1115, 0.3987], ["Ge", 0.612, 0.8714, 0.3946], ["Ge", 0.873, 0.6356, 0.4013], ["Ge", 0.9944, 0.2436, 0.3514], ["Ge", 0.2587, 0.0018, 0.3525], ["Ge", 0.0024, 0.7522, 0.3538], ["Ge", 0.2472, 0.4941, 0.3502], ["Ge", 0.498, 0.2514, 0.3504], ["Ge", 0.7485, 0.9972, 0.3532], ["Ge", 0.4944, 0.7439, 0.3506], ["Ge", 0.7544, 0.5055, 0.3531], ["Ge", 0.125, 0.125, 0.3077], ["Ge", 0.375, 0.375, 0.3077], ["Ge", 0.125, 0.625, 0.3077], ["Ge", 0.375, 0.875, 0.3077], ["Ge", 0.625, 0.125, 0.3077], ["Ge", 0.875, 0.375, 0.3077], ["Ge", 0.625, 0.625, 0.3077], ["Ge", 0.875, 0.875, 0.3077], ["Ge", 0.0, 0.0, 0.2638], ["Ge", 0.25, 0.25, 0.2638], ["Ge", 0.0, 0.5, 0.2638], ["Ge", 0.25, 0.75, 0.2638], ["Ge", 0.5, 0.0, 0.2638], ["Ge", 0.75, 0.25, 0.2638], ["Ge", 0.5, 0.5, 0.2638], ["Ge", 0.75, 0.75, 0.2638], ["Ge", 0.125, 0.375, 0.2198], ["Ge", 0.375, 0.125, 0.2198], ["Ge", 0.125, 0.875, 0.2198], ["Ge", 0.375, 0.625, 0.2198], ["Ge", 0.625, 0.375, 0.2198], ["Ge", 0.875, 0.125, 0.2198], ["Ge", 0.625, 0.875, 0.2198], ["Ge", 0.875, 0.625, 0.2198], ["Ge", 0.0, 0.25, 0.1758], ["Ge", 0.25, 0.0, 0.1758], ["Ge", 0.0, 0.75, 0.1758], ["Ge", 0.25, 0.5, 0.1758], ["Ge", 0.5, 0.25, 0.1758], ["Ge", 0.75, 0.0, 0.1758], ["Ge", 0.5, 0.75, 0.1758], ["Ge", 0.75, 0.5, 0.1758], ["Ge", 0.125, 0.125, 0.1319], ["Ge", 0.375, 0.375, 0.1319], ["Ge", 0.125, 0.625, 0.1319], ["Ge", 0.375, 0.875, 0.1319], ["Ge", 0.625, 0.125, 0.1319], ["Ge", 0.875, 0.375, 0.1319], ["Ge", 0.625, 0.625, 0.1319], ["Ge", 0.875, 0.875, 0.1319], ["Ge", 0.9932, 0.0076, 0.0874], ["Ge", 0.2497, 0.2496, 0.0866], ["Ge", 0.997, 0.5029, 0.0898], ["Ge", 0.2509, 0.7494, 0.0919], ["Ge", 0.5042, 0.9961, 0.0857], ["Ge", 0.7434, 0.2565, 0.0863], ["Ge", 0.5048, 0.4934, 0.0863], ["Ge", 0.7432, 0.7547, 0.0859], ["Ge", 0.1175, 0.3777, 0.0452], ["Ge", 0.3743, 0.1185, 0.0431], ["Ge", 0.1251, 0.8739, 0.0517], ["Ge", 0.3699, 0.6227, 0.0482], ["Ge", 0.6078, 0.3595, 0.0364], ["Ge", 0.8665, 0.1342, 0.0405], ["Ge", 0.62, 0.8718, 0.0342], ["Ge", 0.8668, 0.6214, 0.0463], ["Ge", 0.9818, 0.2779, 0.999], ["Ge", 0.2715, 0.9575, 0.0063], ["Ge", 0.0047, 0.7471, 0.0114], ["Ge", 0.2093, 0.541, 0.0075], ["Ge", 0.468, 0.2188, 0.9833], ["Ge", 0.7135, 0.0414, 0.9937], ["Ge", 0.4648, 0.7423, 0.9957], ["Ge", 0.7665, 0.4776, 0.0013], ["Zn", 0.1991, 0.4104, 0.6907], ["O", 0.6512, 0.4208, 0.8137], ["O", 0.7295, 0.5577, 0.9545], ["Zn", 0.682, 0.951, 0.906], ["Zn", 0.8298, 0.5428, 0.571], ["Ta", 0.6203, 0.5846, 0.6932], ["O", 0.48, 0.3642, 0.9541], ["Zn", 0.4017, 0.324, 0.5194], ["Ta", 0.3584, 0.2179, 0.7612], ["O", 0.1498, 0.5931, 0.4605], ["O", 0.2301, 0.1975, 0.8063], ["Ta", 0.1817, 0.1466, 0.9294], ["O", 0.8701, 0.3854, 0.8722], ["O", 0.4538, 0.5748, 0.715], ["Zn", 0.0877, 0.8663, 0.7821], ["O", 0.3534, 0.7104, 0.4837], ["Zn", 0.4837, 0.212, 0.5997], ["O", 0.8435, 0.7804, 0.7504], ["Ta", 0.8442, 0.1136, 0.6896], ["O", 0.2057, 0.5311, 0.8236], ["Zn", 0.6468, 0.3858, 0.5166], ["O", 0.9662, 0.5625, 0.6157], ["Ta", 0.9321, 0.5407, 0.6729], ["Ta", 0.3687, 0.9102, 0.6286], ["N", 0.8918, 0.3706, 0.573], ["Ta", 0.4003, 0.0037, 0.5371], ["Ta", 0.2586, 0.027, 0.8264], ["O", 0.2634, 0.3011, 0.7268], ["O", 0.718, 0.8709, 0.6083], ["N", 0.5007, 0.4619, 0.4949], ["O", 0.8765, 0.3839, 0.9792], ["Zn", 0.4906, 0.4744, 0.8239], ["O", 0.9247, 0.9711, 0.66], ["O", 0.2632, 0.0722, 0.8807], ["O", 0.0542, 0.526, 0.9029], ["Ta", 0.7413, 0.315, 0.614], ["O", 0.2002, 0.5797, 0.7305], ["O", 0.3316, 0.1954, 0.9514], ["Ta", 0.662, 0.1071, 0.5235], ["Ta", 0.3224, 0.6465, 0.6942], ["O", 0.2789, 0.6701, 0.8881], ["O", 0.357, 0.8478, 0.9787], ["O", 0.7231, 0.2117, 0.715], ["O", 0.6836, 0.883, 0.8072], ["O", 0.3456, 0.873, 0.5695], ["O", 0.4311, 0.1276, 0.7127], ["Ta", 0.0863, 0.5509, 0.7771], ["N", 0.7485, 0.6149, 0.8613], ["O", 0.0573, 0.4061, 0.6592], ["Ta", 0.945, 0.9163, 0.9221], ["O", 0.8466, 0.3908, 0.4302], ["O", 0.8106, 0.6999, 0.5566], ["O", 0.7416, 0.8215, 0.4875], ["O", 0.6038, 0.6346, 0.4591], ["Zn", 0.0015, 0.3606, 0.91], ["O", 0.9414, 0.5657, 0.8068], ["Zn", 0.8552, 0.9942, 0.6019], ["Ta", 0.1365, 0.6467, 0.9229], ["N", 0.5859, 0.3024, 0.6394], ["Ta", 0.5845, 0.0364, 0.812], ["O", 0.1041, 0.2435, 0.5982], ["O", 0.6241, 0.0751, 0.4645], ["Zn", 0.8976, 0.3133, 0.515], ["O", 0.8389, 0.3541, 0.7825], ["O", 0.57, 0.5779, 0.6402], ["O", 0.845, 0.8872, 0.8776], ["O", 0.9955, 0.4378, 0.4902], ["N", 0.0644, 0.2553, 0.9523], ["O", 0.3859, 0.5881, 0.5612], ["Ta", 0.7111, 0.8249, 0.5483], ["O", 0.5142, 0.2915, 0.7519], ["O", 0.2846, 0.0329, 0.7589], ["N", 0.6186, 0.7499, 0.7088], ["O", 0.264, 0.5218, 0.9538], ["O", 0.4949, 0.9254, 0.6671], ["O", 0.1822, 0.0179, 0.9671], ["Zn", 0.9211, 0.9846, 0.5131], ["O", 0.7868, 0.6129, 0.6818], ["O", 0.0275, 0.9241, 0.479], ["O", 0.4043, 0.9627, 0.4799], ["O", 0.6657, 0.4519, 0.7276], ["O", 0.0227, 0.9953, 0.5793], ["O", 0.33, 0.4139, 0.881], ["Ta", 0.6494, 0.6297, 0.9109], ["O", 0.5738, 0.7274, 0.5423], ["N", 0.7859, 0.9973, 0.5431], ["O", 0.4243, 0.6298, 0.8126], ["O", 0.6742, 0.1629, 0.796], ["Ta", 0.6898, 0.8571, 0.746], ["N", 0.1102, 0.652, 0.9835], ["O", 0.1526, 0.4668, 0.563], ["O", 0.4316, 0.1006, 0.8098], ["O", 0.0993, 0.3821, 0.7902], ["Zn", 0.764, 0.7751, 0.8442], ["O", 0.5686, 0.9608, 0.5411], ["O", 0.3178, 0.8622, 0.8271], ["O", 0.5288, 0.5313, 0.8849], ["O", 0.9635, 0.1808, 0.7187], ["Ta", 0.4086, 0.4829, 0.9252], ["O", 0.3347, 0.797, 0.7269], ["Ta", 0.3838, 0.9569, 0.72], ["Ta", 0.224, 0.3539, 0.8351], ["Ta", 0.2895, 0.6958, 0.8302], ["Ta", 0.9276, 0.8458, 0.702], ["O", 0.1406, 0.1267, 0.4518], ["Ta", 0.6806, 0.3177, 0.763], ["Zn", 0.2951, 0.4892, 0.5965], ["O", 0.9955, 0.1693, 0.519], ["O", 0.9947, 0.7048, 0.6822], ["Zn", 0.5454, 0.2326, 0.6897], ["O", 0.5917, 0.1226, 0.9695], ["Zn", 0.9817, 0.3151, 0.7518], ["O", 0.9343, 0.8429, 0.9759], ["O", 0.3755, 0.3526, 0.8059], ["N", 0.764, 0.9666, 0.7108], ["O", 0.0355, 0.0432, 0.9101], ["O", 0.4873, 0.634, 0.9529], ["Ta", 0.8143, 0.4757, 0.8316], ["O", 0.2603, 0.3278, 0.4853], ["O", 0.823, 0.4069, 0.6542], ["Zn", 0.6488, 0.8482, 0.6593], ["O", 0.1056, 0.9821, 0.8213], ["O", 0.989, 0.4907, 0.7293], ["O", 0.4173, 0.0583, 0.6012], ["O", 0.8195, 0.1652, 0.6339], ["O", 0.3432, 0.747, 0.6466], ["O", 0.5921, 0.0284, 0.8677], ["O", 0.6774, 0.2049, 0.5705], ["O", 0.792, 0.0044, 0.9468], ["O", 0.482, 0.1641, 0.529], ["O", 0.4006, 0.3557, 0.58], ["O", 0.6757, 0.4444, 0.5734], ["O", 0.0533, 0.7837, 0.909], ["O", 0.2832, 0.5199, 0.6547], ["O", 0.1401, 0.7137, 0.7959], ["Zn", 0.1611, 0.4681, 0.5014], ["Ta", 0.4647, 0.6311, 0.5156], ["Zn", 0.5254, 0.4522, 0.6052], ["N", 0.7418, 0.2569, 0.4941], ["Ta", 0.1, 0.1226, 0.5586], ["O", 0.1456, 0.2771, 0.8779], ["O", 0.2748, 0.971, 0.6703], ["O", 0.0467, 0.9115, 0.7297], ["Ta", 0.0386, 0.403, 0.5987], ["O", 0.2496, 0.0863, 0.5375], ["O", 0.638, 0.7891, 0.9138], ["O", 0.5313, 0.9468, 0.7561]]}, "definitions": "The barrier for holes is the channel's valence edge less the insulator's, and that for electrons is the insulator's conduction edge less the channel's. By our own rule, the glass's valence edge passes over one filled level for every 20 anions, which in oxides usually puts it 0.2 to 0.7 eV under the highest, and with nitrogen can put it further. Its conduction edge passes over up to as many empty levels that are spread over fewer than ten atoms.", "run_times": ["r²SCAN and HSE06 on the channel's crystal in our DFT code (8 atoms): 44 s on 16 vCPUs (Intel Xeon).", "melt, quench and vibrations of the glass with PET-MAD, 6 runs (107 atoms): 2,557 to 2,796 s each on 4 vCPUs (AMD EPYC).", "r²SCAN relaxation of the glass in our DFT code, 6 runs (107 atoms): 301 to 805 s each on 16 vCPUs (AMD EPYC, Intel Xeon).", "levels of the glass in our DFT code, once with HSE06 and twice with dielectric-dependent PBE0, 6 runs (107 atoms): 282 to 691 s each on 16 vCPUs (AMD EPYC, Intel Xeon).", "melt and quench of the insulator on the channel with PET-MAD, 10 runs (235 atoms): 1,018 to 1,513 s each on 16 vCPUs (AMD EPYC).", "r²SCAN relaxation of the stack in our DFT code, 10 runs (235 atoms): 242 to 558 s each on 16 vCPUs (AMD EPYC, Intel Xeon)."]}